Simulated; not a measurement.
{"formula": "BiB3O6", "space_group": "Pca2_1", "property": "point defect", "of": {"defect": "Si on B's site", "site": ["B", "4a", 0.0723, 0.6717, 0.5529]}, "method": {"name": "HSE06 supercell at one k-point, with the atoms held where r²SCAN left them after a search in PBEsol, and corrected for its size", "program": "VASP 6.6.1, with our DFT code for the band gap and the permittivities, and pydefect 0.10.1 for the correction"}, "notes": ["Only the nearest neighbours are listed, so longer bonds may be left out.", "In such a compound of Bi, HSE06's gap may be too wide as well as too narrow, and the levels' depths err with it.", "The remaining notes are on the crystal's structure and ground state.", "With spin–orbit coupling a gap in r²SCAN is usually too narrow, so it needn't be nearer the real one than the gap without."], "caution": "Some of these results are doubtful; see the notes after them.", "values": {"host_band_gap_eV": 5.37, "stable_charges": null, "transition_levels": [{"charges": "+1/0", "above_valence_band_eV": null, "below_conduction_band_eV": null}, {"charges": "0/-1", "above_valence_band_eV": null, "below_conduction_band_eV": null}]}, "structure": {"cell": {"a": 18.464, "b": 4.461, "c": 4.288}, "sites": [["Bi", "4a", 0.1622, 0.1548, 0], ["B", "4a", 0.0016, 0.8245, 0.0808], ["B", "4a", 0.0723, 0.6717, 0.5529], ["B", "4a", 0.2128, 0.634, 0.5298], ["O", "4a", 0.0181, 0.8722, 0.7263], ["O", "4a", 0.0602, 0.3617, 0.628], ["O", "4a", 0.0679, 0.7365, 0.2231], ["O", "4a", 0.1458, 0.7572, 0.6621], ["O", "4a", 0.2116, 0.3093, 0.5374], ["O", "4a", 0.2244, 0.7466, 0.2114]], "relaxed_in": "r²SCAN", "starting_structure": "a calculated one from the Materials Project"}, "ground_state": {"method": "r²SCAN", "program": "our DFT code", "energy_above_hull_meV_per_atom": 0, "magnetic_order": "none"}, "notes_on_the_results": {"notes": ["Charges from +1 to −1 were calculated, in a supercell of 160 atoms whose images lie 8.9 Å apart. There, at one mean-value k-point, away from Γ, VASP relaxed 14 defect structures with PBEsol, and then, with r²SCAN, the best at each charge that the defect held. A relaxation stops, often at its first step in the second functional, once it is predicted to gain under 4 meV more in the first or 8 meV in the second, and that gain is counted. One that runs out of steps may have up to 50 meV left. The size correction (after Kumagai and Oba) uses a static permittivity of 16 to 27 by axis. Of three sites it is on the one that is lowest at a charge of +1, by 0.03 and 0.36 eV in PBEsol. Its other charges were started only there, and on another site its levels may differ.", "VASP then ran HSE06 on three of the defect's structures and on the perfect cell, with the atoms held. Those are the states that were stable in r²SCAN or might become so, and the hybrid hasn't tested any other charge. The valence-band top is the perfect cell's highest level, moved by r²SCAN's step from its k-point to the true top, and the gap of 5.4 eV is HSE06's by our DFT code. These values leave out spin–orbit coupling, which narrows the ground state's gap by 1.05 eV.", "As the Fermi level rises through the gap, the defect's charge seems to go from +1 to 0, then −1. (+1/0) isn't settled: at a charge of 0, the study in r²SCAN, with self-interaction taken out, traps its electron, and the hybrid binds it less than that study does, and by under 0.6 eV if at all, on a structure from that study. Whatever that state's energy, the charges +1 and −1 cross 4.97 eV above the valence-band top and 0.40 eV below the conduction-band bottom, so the donor level is at least that deep. (0/−1) isn't settled: at a charge of 0, the study in r²SCAN, with self-interaction taken out, traps its electron, and the hybrid binds it less than that study does, and by under 0.6 eV if at all, on a structure from that study. The charge of −1 may not be stable at all, since the state at a charge of 0 may lie lower.", "Counting from the valence-band top, the study from r²SCAN's energies, in the same gap, has (+1/0) at 4.55 eV. That study's energy at a charge of 0 isn't plain r²SCAN's, whose self-interaction tends to spread a carrier. The trapped electron's energy is taken from its orbital, as calculated in the same structure without that carrier.", "At a charge of +1, it has 4 O at 1.59 to 1.64 Å, where B had 4 O at 1.44 to 1.54 Å. At a charge of −1, it has 3 O at 1.61 to 1.69 Å, where B had 4 O at 1.44 to 1.54 Å (of which 1 O is now 2.66 Å away), and lies 0.9 Å off the site.", "With self-interaction taken out, the study in r²SCAN traps an electron 0.82 eV from the conduction-band bottom, at a charge of 0. Methods can differ by half an eV or more on such a carrier, even on one structure.", "These further numbers aren't settled. A state at a charge of 0 isn't counted, since a carrier is bound less than in r²SCAN with its self-interaction taken out. If it is counted, then by HSE06's own states, at +1, 0 and −1, (+1/0) lies 0.46 eV below the conduction-band bottom, and (0/−1) lies 0.34 eV below the conduction-band bottom.", "No starting structure put a second electron into the first one's distortion, so a state with two may lie lower than any here, which would deepen its level or add one.", "The remaining notes are on the crystal's structure and ground state.", "Without spin–orbit coupling, a wide gap in r²SCAN of an oxide of Bi is typically within about 10% of the measured edge of absorption."], "on_the_method": {"known_error": "Twenty donors' levels were 0.13 eV from measured ones on average, but the eight deeper than 0.1 eV were 0.3 off and the worst 1.2."}}, "run_times": {"this_property": ["Our DFT code, r²SCAN single point (40 atoms, 30 k-points): 19 s on 4 vCPUs (AMD EPYC).", "Our DFT code, HSE06 single point with band energies (40 atoms, 18 k-points, bands at 5 k-points): 3.0 min on 16 vCPUs (AMD EPYC).", "Our DFT code, r²SCAN single point with band energies (40 atoms, 50 k-points, bands at 4 k-points): 15 s on 16 vCPUs (AMD EPYC).", "Our DFT code, r²SCAN DFPT Γ-point phonons, permittivity and Born charges with their ground state (40 atoms, 30 k-points, further k-points of its own for the field's response): 2.3 min on 16 vCPUs (AMD EPYC).", "pydefect, finite-size charge corrections, 25 runs: 2 to 16 s each on 4 vCPUs (AMD EPYC), summing to 93 s.", "Its runs, timed or not, include those on the perfect crystal, and the semilocal search for the defect's structures."]}}